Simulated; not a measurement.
{"formula": "PdPt6Zn2", "space_group": "C2/m", "property": "orbital make-up of the electronic states", "method": {"name": "r²SCAN, with Löwdin's projections of the states", "program": "our DFT code", "known_error": "In our tests on 61 crystals, our DFT code and VASP agreed within 0.05 eV on a centre and 1 point on a share nine times in ten, but another choice of orbitals often changes a share by 10 to 60% of itself, and typically moves a centre by 0.1 eV, or by 0.3 for an early metal's d and 0.7 for a metal's p."}, "notes": ["Our DFT code projects the states on free atoms' orbitals, made orthogonal by Löwdin's method, and our own script averages over energy, so counts and shares are approximate.", "A shell's centre is the mean energy of the middle 80% of its filled states, over all its element's atoms, and its marks are the means around their 10% and 90% points. Its count includes its share of the bonds, so a formally empty shell has one too.", "In our tests against measurement (in arXiv:1505.05245 and arXiv:2007.11150), r²SCAN put the d states of Zn and Cd 1.6 to 3.2 eV too high.", "Energies are from the Fermi level, and states are counted down to −12 eV, or −17 for Zn 3d. A shell may have gaps between its marks, so its centre is a mean and needn't be a level. Weight in a distant band can pull a mark far out, and the centre too.", "Densities of states are of both spins, and are converged to about 5%, except beside narrow peaks and in dips. Those at the Fermi level are averaged over about 0.1 eV, so beside a steep edge they take in its tail.", "The rest of the states lies in shells that aren't named, such as most elements' outer s, or in no orbital, as between the atoms. Most metals' empty p shells aren't projected on, so their neighbours' counts and shares take in part of that weight.", "These states are calculated without spin–orbit coupling, which would split Pt 5d."], "values": {"filled_shells": {"Pd 4d": {"electrons_per_atom": 9.3, "centre_eV": -3.05, "lower_mark_eV": -5.6, "upper_mark_eV": -1.0}, "Pt 5d": {"electrons_per_atom": 9.1, "centre_eV": -3.14, "lower_mark_eV": -5.8, "upper_mark_eV": -0.6}, "Zn 3d": {"electrons_per_atom": 10.0, "centre_eV": -7.2, "lower_mark_eV": -7.5, "upper_mark_eV": -6.0}}, "states_at_the_fermi_level_per_eV_per_atom": 0.88, "mean_states_per_eV_per_atom_in_ranges_from_the_fermi_level": {"−1.5 to 0 eV": 1.19, "−0.3 to 0 eV": 1.04, "0 to 0.3 eV": 0.66, "0 to 1.5 eV": 0.4}, "shares_at_the_fermi_level_percent": {"Pt 5d": 78, "Pd 4d": 11, "the rest": 11}, "states_at_the_fermi_level_per_eV_per_atom_of_its_element": {"Pd 4d": 0.89, "Pt 5d": 1.02, "Zn 3d": 0.013}}, "structure": {"cell": {"a": 4.744, "b": 8.423, "c": 6.698, "beta": 89.63}, "sites": [["Pd", "2a", 0, 0, 0], ["Pt", "4g", 0, 0.3343, 0], ["Pt", "8j", 0.177, 0.1611, 0.6608], ["Zn", "4i", 0.3258, 0, 0.3265]], "relaxed_in": "r²SCAN", "starting_structure": "a calculated one from the Alexandria database"}, "ground_state": {"method": "r²SCAN", "program": "our DFT code", "energy_above_hull_meV_per_atom": 63, "magnetic_order": "none"}, "notes_on_the_results": {"notes": ["Within 1.5 eV of the Fermi level the density of states, per eV and atom and averaged over about 0.1 eV, is highest (1.32) at −0.50 eV. Within 1.5 eV of the Fermi level it is lowest (0.25) at the upper end of that range."]}, "run_times": {"this_property": ["Our DFT code, r²SCAN single point with density of states (9 atoms, 486 k-points, 2,560-point k-mesh for the density of states): 44 s on 16 vCPUs (AMD EPYC)."]}}